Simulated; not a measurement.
{"formula": "Cr2S3", "space_group": "P-3", "property": "magnetic ordering temperature, exchange couplings and magnons", "method": {"name": "r²SCAN fit to collinear orders' energies, with a classical Monte Carlo", "program": "The DFT code and UppASD 6.0.2", "known_error": "On insulators in our tests, it came within a quarter of the measured ordering temperature for 8 of 17, and was mostly too high."}, "notes": ["These values belong to the calculated collinear order, which may well not be the real one, and another order would have others.", "The couplings are from the energies of collinear orders, with the relaxed crystal held. 22 runs were made, in cells of up to 40 atoms. The k-meshes have 36 to 75 points.", "The Curie–Weiss temperature is much rougher than an ordering temperature, and can have the wrong sign where couplings compete.", "A coupling's neighbours are the number of such pairs that an atom of its first site has, on average.", "With the same couplings, quantum spins S would have mean-field and Curie–Weiss temperatures (S + 1)/S times as large as these classical ones.", "For Cr, Mn, Fe and Ni, r²SCAN's couplings are about 1.2 to 2.2 times too strong (judging by Alaei et al., arXiv:2504.15764). Classical spins order too low, which partly hides that in the temperature.", "An element's sites are numbered as they come in the structure.", "The remaining notes are on the crystal's structure and ground state.", "r²SCAN can choose the wrong magnetic order, or give one to a crystal that really has none."], "caution": "Some of these results are doubtful; see the notes after them.", "structure": {"cell": {"a": 5.953, "c": 11.266}, "sites": [["Cr", "1a", 0, 0, 0], ["Cr", "1b", 0, 0, 0.5], ["Cr", "2d", "1/3", "2/3", 0.0092], ["Cr", "2d", "1/3", "2/3", 0.4838], ["Cr", "2d", "1/3", "2/3", 0.753], ["S", "6g", 0.0119, 0.3409, 0.8805], ["S", "6g", 0.0197, 0.6747, 0.6191]], "relaxed_in": "r²SCAN", "starting_structure": "a calculated one from the Materials Project"}, "values": {"curie_temperature_K": null, "mean_field_temperature_K": null, "curie_weiss_temperature_K": -93, "model_keeps_the_order": null, "magnon_bandwidth_meV": null, "mean_spins_with_what_they_induce_μB": {"Cr4": 3.0, "Cr5": 3.0, "Cr3": 3.0, "Cr2": 3.0, "Cr1": 3.0}, "chief_couplings": [{"pair": "Cr5–Cr3", "distance_Å": 2.89, "neighbours": 1, "spins": "opposed", "J_meV": -35.4}, {"pair": "Cr5–Cr3", "distance_Å": 4.36, "neighbours": 3, "spins": "opposed", "J_meV": 2.7}, {"pair": "Cr3–Cr1", "distance_Å": 3.44, "neighbours": 3, "spins": "opposed", "J_meV": -6.7}, {"pair": "Cr4–Cr2", "distance_Å": 3.44, "neighbours": 3, "spins": "opposed", "J_meV": -7.0}, {"pair": "Cr4–Cr4", "distance_Å": 3.46, "neighbours": 3, "spins": "parallel", "J_meV": 6.0}, {"pair": "Cr4–Cr5", "distance_Å": 4.35, "neighbours": 3, "spins": "parallel", "J_meV": 4.6}, {"pair": "Cr2–Cr1", "distance_Å": 5.63, "neighbours": 2, "spins": "opposed", "J_meV": -2.9}]}, "measured": ["Measured on Cr2S3 (rhombohedral, R-3): Curie-Weiss temperature -585 K (from paramagnetic range above 300 K).", "Measured on Cr2S3 (β, R-3): Curie-Weiss temperature -636 K.", "Measured on Cr2S3 (trigonal, R-3): Curie-Weiss temperature -585 K (Curie-Weiss fit above 300 K)."], "ground_state": {"method": "r²SCAN", "program": "dft", "energy_above_hull_meV_per_atom": 0, "magnetic_order": "ferrimagnetic", "kind_of_order_is_decided_in_this_method": false}, "notes_on_the_results": {"notes": ["They are fitted to E = −Σ J e·e over pairs of unit vectors, so a positive J favours parallel spins. There are 16 couplings, out to 6.0 Å, which take in those of longer bonds. Of the couplings, 9 are too small to tell from none, and taken as none. The fit has no separate term for 2 bonds within that reach, the shortest at 5.95 Å, so their couplings are either missing or taken in by others. The fit misses the energies by 1.2 meV per spin, where those energies span 42 meV per spin. With only 7 of the couplings it misses by 2.0, so the others may be standing in for something else, and the results are rough.", "All of one atom's couplings add up to: Cr4 +52.8, Cr5 +41.1, Cr3 +47.3, Cr2 +47.5, Cr1 +46.0 meV. In such a sum each counts as positive where it favours this order. In the model, parallel spins lie 36 meV per spin above this order, with the structure held.", "Cooled in UppASD, the model ends in a spiral or canted state, 0.55 meV per spin below this order. That gain is 2.3% of the cooled state's energy. In that state the Cr3–Cr1 pairs at 3.44 Å that are opposed in this order have a mean cosine of −0.71, and the Cr5–Cr3 pairs at 4.36 Å that are opposed in this order have a mean cosine of +0.17. The gain is under twice what the fit misses its own energies by, so it doesn't show which state is really lower.", "In a classical Monte Carlo (UppASD) the cooled state orders at 89 K, against 195 K in mean field. Since that state isn't the collinear order that was calculated, neither of its temperatures is given as a value. In a ferrimagnet the Curie–Weiss temperature describes only the susceptibility far above the transition, and says little about the transition itself.", "The remaining notes are on the crystal's structure and ground state.", "The crystal's relaxation began in space group P3 with 20 atoms in the primitive cell, and ended within 0.03 Å of the higher symmetry of space group P-3.", "The magnetic order is undecided, since the lowest states are too close to rank with confidence.", "Against the structure on which the magnetic orders were first compared, the lowest one's relaxation strains the crystal by up to 1.1% and shifts atoms by up to 0.08 Å.", "Without a U, the gap in r²SCAN of a compound with moments on an open d shell can be several times too narrow."]}, "run_times": {"this_property": ["r²SCAN single point, 22 runs (spin-polarised): from 6 s (20 atoms, 75 k-points) to 2.6 min (40 atoms, 45 k-points) on 16 vCPUs, summing to 13 min.", "UppASD, classical Heisenberg Monte Carlo temperature scan with the model's ground state (8 spins and 31 couplings per cell, supercells of some thousands of spins): 25 s on 16 vCPUs (Intel Xeon).", "Together these used 3.6 vCPU-hours."]}}